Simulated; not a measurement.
{"formula": "Sc6Pt5Ga", "space_group": "P2/m", "property": "orbital make-up of the electronic states", "method": {"name": "r²SCAN, with Löwdin's projections of the states", "program": "our DFT code", "known_error": "In our tests on 61 crystals, our DFT code and VASP agreed within 0.05 eV on a centre and 1 point on a share nine times in ten, but another choice of orbitals often changes a share by 10 to 60% of itself, and typically moves a centre by 0.1 eV, or by 0.3 for an early metal's d and 0.7 for a metal's p."}, "notes": ["Our DFT code projects the states on free atoms' orbitals, made orthogonal by Löwdin's method, and our own script averages over energy, so counts and shares are approximate.", "A shell's centre is the mean energy of the middle 80% of its filled states, over all its element's atoms, and its marks are the means around their 10% and 90% points. Its count includes its share of the bonds, so a formally empty shell has one too.", "Energies are from the Fermi level, and states are counted down to −12 eV, or −17 for Sc 3d, Ga 4s and Ga 4p. A shell may have gaps between its marks, so its centre is a mean and needn't be a level. Weight in a distant band can pull a mark far out, and the centre too.", "Densities of states are of both spins, and are converged to about 5%, except beside narrow peaks and in dips. Those at the Fermi level are averaged over about 0.1 eV, so beside a steep edge they take in its tail.", "The rest of the states lies in shells that aren't named, such as most elements' outer s, or in no orbital, as between the atoms. Most metals' empty p shells aren't projected on, so their neighbours' counts and shares take in part of that weight.", "The d shell of Sc is wide enough to take in part of the neighbours' states, so its weight in the filled states and at the Fermi level can be too high.", "These states are calculated without spin–orbit coupling, which would split Pt 5d."], "structure": {"cell": {"a": 4.648, "b": 6.549, "c": 7.432, "beta": 107.99}, "sites": [["Sc", "2i", 0, 0.2403, 0], ["Sc", "4o", 0.3292, 0.2519, 0.6611], ["Pt", "1d", 0.5, 0, 0], ["Pt", "2m", 0.1735, 0, 0.345], ["Pt", "2n", 0.1523, 0.5, 0.2964], ["Ga", "1e", 0.5, 0.5, 0]], "relaxed_in": "r²SCAN", "starting_structure": "a calculated one from the Alexandria database"}, "values": {"filled_shells": {"Sc 3d": {"electrons_per_atom": 1.8, "centre_eV": -2.81, "lower_mark_eV": -5.2, "upper_mark_eV": -0.4}, "Pt 5d": {"electrons_per_atom": 9.0, "centre_eV": -3.77, "lower_mark_eV": -4.8, "upper_mark_eV": -2.4}, "Ga 4s": {"electrons_per_atom": 1.3, "centre_eV": -6.72, "lower_mark_eV": -8.3, "upper_mark_eV": -2.2}, "Ga 4p": {"electrons_per_atom": 2.7, "centre_eV": -2.76, "lower_mark_eV": -5.5, "upper_mark_eV": -0.5}}, "states_at_the_fermi_level_per_eV_per_atom": 0.55, "mean_states_per_eV_per_atom_in_ranges_from_the_fermi_level": {"−1.5 to 0 eV": 0.49, "−0.3 to 0 eV": 0.54, "0 to 0.3 eV": 0.58, "0 to 1.5 eV": 0.89}, "shares_at_the_fermi_level_percent": {"Sc 3d": 51, "Pt 5d": 17, "Ga 4p": 8, "Ga 4s": 1, "the rest": 24}, "states_at_the_fermi_level_per_eV_per_atom_of_its_element": {"Sc 3d": 0.56, "Pt 5d": 0.23, "Ga 4s": 0.041, "Ga 4p": 0.5}}, "ground_state": {"method": "r²SCAN", "program": "our DFT code", "energy_above_hull_meV_per_atom": 24, "magnetic_order": "none"}, "notes_on_the_results": {"notes": ["Within 1.5 eV of the Fermi level the density of states, per eV and atom and averaged over about 0.1 eV, is highest (1.60) at the upper end of that range. Within 1.5 eV of the Fermi level it is lowest (0.41) at the lower end of that range.", "The remaining notes are on the crystal's structure and ground state.", "The crystal's structure is within 0.1 Å of space group Cmmm."]}, "run_times": {"this_property": ["Our DFT code, r²SCAN single point with density of states (12 atoms, 240 k-points, 1,500-point k-mesh for the density of states): 46 s on 16 vCPUs (AMD EPYC)."]}}